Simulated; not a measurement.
{"film": "hydrogenated amorphous silicon nitride (SiN:H) with 20% H", "guest": "Co", "method": "Plane-wave PAW DFT in our DFT code, at Γ, in fixed periodic cells with one added atom of the guest. Many starts were proposed by a learned potential, and r²SCAN found every structure here, with a cutoff of 330 eV, coarse grids and a held total spin. Energies are single points at those structures, with a free spin and the program's search for lower electronic states, in r²SCAN, r²SCAN+rVV10 and PBEsol at 570 eV, and in HSE06 and DD-PBE0 at 510 eV. (The cutoffs are smooth, and the program's warnings quote their upper ends, 10% higher.) Another method may prefer another site, spin or path than r²SCAN's. DD-PBE0 is PBE0 with 1/ε∞ of exact exchange, here 0.28. A full shell with a wide gap was tested for a magnetic state only in r²SCAN. There is no spin–orbit coupling, and no thermal or zero-point term. A cell's highest filled and lowest empty Kohn–Sham levels are given where they lie at the guest, shifted for its images, which can put them outside the gap.", "cells": "The film is modelled by 5 periodic cells, with no surface, which were chosen from 12 for a low energy and a wide gap. Each was built from chosen groups, with no dangling bond, by Wooten, Winer and Weaire's bond switching on our own rough springs, at a chosen 2.5 g/cm³, so its chemistry is assumed, and a deposited film has more defects. The learned potential PET-MAD-S 1.6 then relaxed each, with or without a brief anneal, and kept whichever of 40 or more local disturbances lowered it, and r²SCAN+rVV10 relaxed it to zero stress. This record uses 4 of them. Once relaxed, the fourth has one twofold N.", "check_against_measurements": "We found no measured energy of solution or charge level to check these against. Ten ions' bonds in silica, two silicate glasses and As₂Se₃ were a mean of 3.7% from those in X-ray absorption, and mostly too long, which missed our mark of 3%. The measured ions have compensating charges nearby, which these lack, and six are in a glass of another composition.", "known_errors": "Cells scatter by a median 0.14 eV, and in 10 trials another seed's first search moved the stablest energy by a mean of 0.15 eV (each about 6% of a typical one), and at worst by 0.65 eV. In cells four times as large, 9 energies at charge +1 moved by a mean of 0.02 eV (about 1%), 16 at +2 by 0.10 eV (2%), and 10 at higher charges by 0.25 eV (5%), and at worst by 0.53 eV. About a tenth of charged sites have a potential that is centred away from the guest, and can be further off. VASP's r²SCAN, at the same structures, differed from 21 energies of solution by a mean of 0.04 eV (1.5%). A search twice as hard found a site over 0.1 eV lower for 16 of 81 charges, and ended that much higher for 3. Real films have rarer and deeper sites, and other defects, than a few small cells do, and their density may differ.", "film_alone": {"atoms_in_a_cell": {"Si": 44, "N": 62, "H": 26}, "density_g_per_cm3": 2.55, "r²SCAN_permittivity_at_Γ_as_a_median_of_three_cells": {"static": 6.71, "optical": 3.53}, "gap_at_Γ_eV": {"r²SCAN": 4.3, "r²SCAN+rVV10": 4.19, "PBEsol": 3.71, "HSE06": 5.17, "DD-PBE0": 6.19}, "flaws_summed_over_these_cells": {"N with 4 bonds": 1, "N with 2 bonds": 1}}, "definitions": "An energy of solution is that of moving one atom from its own crystal (ferromagnetic hcp Co, relaxed in each semilocal method on a dense mesh), or from the vacuum, to the lowest site found in a cell. Any electrons go to or from the middle of that method's gap. A real contact sets another Fermi level, and each eV higher adds the charge × 1 eV, so a negative energy needn't mean that the metal dissolves. A charge is the whole cell's, and needn't be the guest's oxidation state. Its images are corrected by Kumagai and Oba's scheme. Charges from −1 to +3 were tried. A learned potential relaxed over 100 starts in a cell, in its voids and its bonds, and at each charge r²SCAN relaxed the lowest few and some others. In cell 1 r²SCAN also started from low sites found there for Fe. In cell 3 r²SCAN also started from low sites found there for Fe. In cell 4 r²SCAN also started from low sites found there for Pt. The guest replaces no atom, so a slow reaction with the film could end lower. A charge has values only if r²SCAN leaves no loose electron, hole or spin in the film in at least half of the cells, though the film's own bonds may take up or give a pair of electrons. A level under 0 or over the gap lies in a band. Two of the film's atoms count as bonded up to 0.33 Å over their covalent radii's sum, unless both are Si, Ge, B or P and they share two or more N, O or C neighbours. A bond is listed as broken or made only if their distance also changes by over 0.5 Å, and a metal's contacts with metals, Si or Ge aren't listed.", "stablest_charge_at_mid-gap": {"r²SCAN": "0", "r²SCAN+rVV10": "0", "PBEsol": "0", "HSE06": "0", "DD-PBE0": "0"}, "its_mean_energy_of_solution_eV": {"from_its_crystal": {"r²SCAN": 0.94, "r²SCAN+rVV10": 0.89, "PBEsol": 1.42}, "from_the_free_atom": {"r²SCAN": -3.68, "r²SCAN+rVV10": -4.0, "PBEsol": -4.41, "HSE06": -2.76, "DD-PBE0": -2.67}}, "references'_moments_μB": {"the_free_atom": 3.0, "an_atom_of_its_crystal": {"r²SCAN": 1.8, "r²SCAN+rVV10": 1.7, "PBEsol": 1.6}}, "mean_charge_levels_over_the_valence_edge_eV": {"r²SCAN": {"+3/+2": -0.64, "+2/+1": 0.77, "+1/0": 1.46, "0/−1": 2.24}, "r²SCAN+rVV10": {"+3/+2": -0.63, "+2/+1": 0.76, "+1/0": 1.46, "0/−1": 2.24}, "PBEsol": {"+3/+2": -0.51, "+2/+1": 0.48, "+1/0": 1.2, "0/−1": 2.03}, "HSE06": {"+3/+2": -0.26, "+2/+1": 1.6, "+1/0": 2.22, "0/−1": 3.04}, "DD-PBE0": {"+3/+2": 0.21, "+2/+1": 2.17, "+1/0": 2.78, "0/−1": 3.61}}, "methods_agree_on": {"the_stablest_charge": true, "the_sign_from_its_crystal": true, "the_sign_from_the_free_atom": true}, "by_charge": {"−1": {"mean_from_its_crystal_eV": {"r²SCAN": 1.03, "r²SCAN+rVV10": 1.04, "PBEsol": 1.59}, "mean_from_the_free_atom_eV": {"r²SCAN": -3.59, "r²SCAN+rVV10": -3.85, "PBEsol": -4.23, "HSE06": -2.31, "DD-PBE0": -2.15}, "r²SCAN_lowest_sites": {"cell 1": {"from_its_crystal_eV": 1.22, "charge_correction_in_that_eV": 0.2, "film's_bonds_changed": {"broken": {"Si–N": 1, "N–H": 1}, "made": {"Si–H": 1}}, "neighbours_Å": "N 1.86, N 2.06, N 2.25, N 2.39, Si 2.41", "guest's_Bader_charge_e": 0.69, "cell's_moment_μB": 2.0, "guest's_Hirshfeld_moment_μB": 1.87, "highest_filled_level": {"over_the_film's_valence_edge_eV": 1.87, "share_on_the_guest": 0.75}, "lowest_empty_level": {"over_the_film's_valence_edge_eV": 4.08, "share_on_the_guest": 0.72}, "atoms_within_3.6_Å_of_the_guest_xyz": "N -0.93 0.94 -1.31; N -0.19 -0.41 2.01; N 1.02 -2.01 0.17; N 1.20 1.92 0.74; Si -1.78 -1.04 1.25; Si 1.22 -1.46 1.81; Si -2.57 0.66 -1.09; N -2.73 -0.92 -0.32; H 2.62 -0.30 -1.32; H -2.43 1.67 0.78; Si -0.64 2.55 -1.62; Si -0.31 -3.16 0.13; Si -0.37 0.92 3.09; H -0.96 -2.88 -1.16; Si -0.17 3.04 1.24; N 2.56 -0.42 2.02; Si 2.24 1.28 2.06; N -1.36 -2.72 1.46; Si 1.97 2.70 -0.68; Si 2.16 -2.49 -1.08; N 1.05 2.54 -2.15; N -1.36 2.22 2.35"}, "cell 2": {"from_its_crystal_eV": 1.39, "charge_correction_in_that_eV": 0.24, "film's_bonds_changed": {"broken": {"Si–N": 2, "N–H": 1}, "made": {"Si–N": 1, "Si–H": 1}}, "neighbours_Å": "H 1.54, N 2.03, N 2.08, N 2.23", "guest's_Bader_charge_e": 0.69, "cell's_moment_μB": 2.0, "guest's_Hirshfeld_moment_μB": 1.82, "highest_filled_level": {"over_the_film's_valence_edge_eV": 2.37, "share_on_the_guest": 0.76}, "lowest_empty_level": {"over_the_film's_valence_edge_eV": 4.45, "share_on_the_guest": 0.68}, "atoms_within_3.6_Å_of_the_guest_xyz": "H -0.18 -1.25 0.87; N 1.53 0.68 -1.14; N -0.25 1.25 1.64; Si 1.40 -1.12 1.31; N -2.12 -0.03 -0.69; H -2.45 0.74 -0.10; N 0.23 -2.35 -1.63; Si 0.45 2.66 1.07; Si 0.93 0.62 -2.81; N 2.88 -0.05 1.08; N 0.37 3.08 -0.65; Si 3.13 0.01 -0.71; Si -2.11 0.36 -2.43; N -0.69 1.27 -2.91; Si -2.94 -1.53 -0.20; N 1.85 -2.70 0.60; Si 1.87 -2.63 -1.10; N -1.88 -2.88 0.00; N 1.02 -1.57 2.98"}, "cell 3": {"from_its_crystal_eV": 0.74, "charge_correction_in_that_eV": 0.22, "film's_bonds_changed": {"broken": {"Si–N": 2, "N–H": 1}, "made": {"Si–N": 2, "Si–H": 1}}, "neighbours_Å": "H 1.57, N 1.90, N 2.02, N 2.47", "guest's_Bader_charge_e": 0.59, "cell's_moment_μB": 2.0, "guest's_Hirshfeld_moment_μB": 1.76, "highest_filled_level": {"over_the_film's_valence_edge_eV": 1.67, "share_on_the_guest": 0.87}, "lowest_empty_level": {"over_the_film's_valence_edge_eV": 4.19, "share_on_the_guest": 0.72}, "atoms_within_3.6_Å_of_the_guest_xyz": "H 1.54 0.12 0.31; N -1.54 -1.09 -0.20; N -0.97 0.91 1.52; Si 1.65 -1.13 -0.91; N 0.46 -0.98 -2.22; H -0.24 1.14 2.18; Si -0.96 -1.85 -1.56; Si -1.46 2.42 0.84; N -0.51 2.90 -0.53; H 1.70 -2.55 -0.64; Si -2.36 -1.87 1.02; N 1.65 1.46 -2.59; H 0.36 3.37 -0.27; Si -2.34 0.40 2.59; Si 0.71 0.23 -3.43; N -2.15 -1.23 2.60"}, "cell 4": {"from_its_crystal_eV": 0.78, "charge_correction_in_that_eV": 0.27, "film's_bonds_changed": {"broken": {"Si–N": 3, "Si–H": 1}, "made": {"Si–N": 2}}, "neighbours_Å": "H 1.48, N 1.94, Si 2.15, Si 2.19", "guest's_Bader_charge_e": -0.26, "cell's_moment_μB": 0, "highest_filled_level": {"over_the_film's_valence_edge_eV": 2.04, "share_on_the_guest": 0.77}, "lowest_empty_level": {"over_the_film's_valence_edge_eV": 3.85, "share_on_the_guest": 0.44}, "atoms_within_3.6_Å_of_the_guest_xyz": "H -0.94 -0.83 -0.80; N 1.10 1.24 1.01; Si 1.54 -1.10 -1.02; Si -0.45 1.53 -1.51; H -2.40 -1.31 1.04; Si 1.13 2.77 0.46; N -0.26 3.00 -0.52; N 3.03 -0.36 -0.51; N 0.18 0.08 3.11; N -1.94 -1.71 1.85; Si 1.53 1.02 2.59; H -1.87 1.62 -2.01; N 1.71 -0.86 -2.70; N 0.46 -2.62 1.98; N 0.56 1.63 -2.95; N 1.69 -2.93 -0.71"}}}, "0": {"mean_from_its_crystal_eV": {"r²SCAN": 0.94, "r²SCAN+rVV10": 0.89, "PBEsol": 1.42}, "mean_from_the_free_atom_eV": {"r²SCAN": -3.68, "r²SCAN+rVV10": -4.0, "PBEsol": -4.41, "HSE06": -2.76, "DD-PBE0": -2.67}, "r²SCAN_lowest_sites": {"cell 1": {"from_its_crystal_eV": 1.23, "film's_bonds_changed": {"broken": {"Si–N": 1, "N–H": 1}, "made": {"Si–H": 1}}, "neighbours_Å": "N 1.88, N 2.12, N 2.18, N 2.18", "guest's_Bader_charge_e": 1.13, "cell's_moment_μB": 3.0, "guest's_Hirshfeld_moment_μB": 2.51, "highest_filled_level": {"over_the_film's_valence_edge_eV": 0.31, "share_on_the_guest": 0.61}, "lowest_empty_level": {"over_the_film's_valence_edge_eV": 2.12, "share_on_the_guest": 0.78}, "atoms_within_3.6_Å_of_the_guest_xyz": "N -1.35 0.82 -1.01; N 0.73 1.79 0.87; N -0.75 -0.50 1.99; N 0.52 -2.10 0.26; Si 0.68 -1.60 1.94; N 2.02 -0.55 2.14; Si -1.10 2.42 -1.46; Si -2.33 -1.26 1.49; Si 1.52 2.59 -0.54; Si 1.75 1.16 2.22; N 0.57 2.38 -2.00; Si -3.02 0.52 -0.88; N -3.10 -1.07 -0.11; Si 1.69 -2.64 -0.96; N 2.72 -1.35 -1.28; Si -0.67 2.92 1.39; H 2.47 -0.87 -2.14; Si -0.89 0.78 3.19; Si -0.80 -3.30 0.27; H -2.93 1.52 0.98; N 2.93 1.69 -0.89; H -1.45 -3.03 -1.02"}, "cell 2": {"from_its_crystal_eV": 1.59, "film's_bonds_changed": {"broken": {"Si–N": 1}, "made": {"Si–N": 1}}, "neighbours_Å": "H 1.71, N 1.97, N 2.06, Si 2.24, N 2.47", "guest's_Bader_charge_e": 0.34, "cell's_moment_μB": 1.0, "guest's_Hirshfeld_moment_μB": 1.13, "highest_filled_level": {"over_the_film's_valence_edge_eV": 1.1, "share_on_the_guest": 0.76}, "lowest_empty_level": {"over_the_film's_valence_edge_eV": 3.29, "share_on_the_guest": 0.72}, "atoms_within_3.6_Å_of_the_guest_xyz": "H -0.12 -0.46 1.64; N 1.38 1.38 0.27; N -0.18 -1.93 -0.70; Si 0.24 0.93 -2.02; H -1.19 0.89 1.81; N -2.45 0.26 0.16; Si 1.44 -2.26 -0.11; Si 1.13 -0.89 2.37; Si 0.48 2.39 1.43; Si -0.56 -1.48 -2.35; Si 2.84 0.37 0.43; N -0.78 1.67 2.31; H -2.74 1.04 0.76; N 2.76 -1.17 -0.38; Si -2.57 0.72 -1.57; N -1.29 1.71 -2.24; N 0.40 -0.33 -3.16; N 1.30 -2.45 1.60; N -2.16 -0.81 -2.23; N 1.68 1.85 -2.14; N 2.53 0.18 2.21; N 0.03 3.42 0.15; Si 1.66 2.98 -0.77; N -2.12 -2.59 1.06; Si -3.22 -1.24 0.78; Si -1.32 -3.31 -0.29"}, "cell 3": {"from_its_crystal_eV": 0.85, "film's_bonds_changed": {"broken": {"Si–N": 2, "N–H": 1}, "made": {"Si–N": 2, "Si–H": 1}}, "neighbours_Å": "H 1.75, N 1.82, N 1.92, N 2.17, N 2.53", "guest's_Bader_charge_e": 0.92, "cell's_moment_μB": 1.0, "guest's_Hirshfeld_moment_μB": 0.95, "lowest_empty_level": {"over_the_film's_valence_edge_eV": 2.14, "share_on_the_guest": 0.55}, "atoms_within_3.6_Å_of_the_guest_xyz": "H 1.70 0.03 0.44; N -1.19 -1.38 0.09; N -0.65 0.61 1.70; N 0.73 -1.06 -1.74; Si 1.99 -1.18 -0.53; H 0.16 0.65 2.31; N -0.11 2.51 -0.28; Si -0.60 -2.16 -1.26; Si -1.10 2.19 1.14; H 0.81 2.89 -0.05; H 1.80 -2.46 0.10; Si -2.02 -2.16 1.33; N 2.03 1.22 -2.31; Si 1.06 0.00 -3.13; Si -1.99 0.12 2.85; N -2.72 2.17 0.69"}, "cell 4": {"from_its_crystal_eV": 0.1, "film's_bonds_changed": {"broken": {"Si–N": 3, "Si–H": 1}, "made": {"Si–N": 2, "Si–H": 1}}, "neighbours_Å": "N 1.91, N 2.05, N 2.17, Si 2.27", "guest's_Bader_charge_e": 0.56, "cell's_moment_μB": 1.0, "guest's_Hirshfeld_moment_μB": 1.16, "highest_filled_level": {"over_the_film's_valence_edge_eV": 1.18, "share_on_the_guest": 0.74}, "lowest_empty_level": {"over_the_film's_valence_edge_eV": 3.06, "share_on_the_guest": 0.39}, "atoms_within_3.6_Å_of_the_guest_xyz": "N 0.80 1.73 -0.02; N 0.10 -1.84 0.89; N -0.17 0.66 2.06; Si 1.20 -0.63 -1.82; Si 1.26 1.59 1.60; Si 0.15 -0.97 2.40; H 0.95 -2.36 0.72; N -2.30 -1.12 0.78; H -1.25 1.08 -2.25; Si -1.44 -2.55 0.50; N 2.71 0.15 -1.48; H -2.96 -0.92 0.03; Si 3.22 -0.10 0.10; N 1.42 -2.46 -1.68; N 2.77 -1.68 0.70; Si 0.77 3.26 -0.55; N 2.95 1.07 1.36; N -1.63 -2.94 -1.20"}}}, "+1": {"mean_from_its_crystal_eV": {"r²SCAN": 1.63, "r²SCAN+rVV10": 1.53, "PBEsol": 2.07}, "mean_from_the_free_atom_eV": {"r²SCAN": -2.99, "r²SCAN+rVV10": -3.36, "PBEsol": -3.75, "HSE06": -2.4, "DD-PBE0": -2.35}, "r²SCAN_lowest_sites": {"cell 1": {"from_its_crystal_eV": 2.06, "charge_correction_in_that_eV": 0.25, "film's_bonds_changed": "none", "neighbours_Å": "N 2.06, N 2.09, N 2.15, N 2.45", "guest's_Bader_charge_e": 0.71, "cell's_moment_μB": 2.0, "guest's_Hirshfeld_moment_μB": 1.87, "highest_filled_level": {"over_the_film's_valence_edge_eV": 1.08, "share_on_the_guest": 0.88}, "lowest_empty_level": {"over_the_film's_valence_edge_eV": 3.43, "share_on_the_guest": 0.46}, "atoms_within_3.6_Å_of_the_guest_xyz": "N 1.94 0.54 -0.44; N -1.60 -0.16 1.33; N -0.31 -2.05 -0.54; N -1.22 0.05 -2.12; H 2.42 0.46 0.46; H -2.25 -0.90 1.04; H -1.23 -2.34 -0.21; Si -0.37 -1.46 -2.18; Si -2.22 1.46 0.91; N -0.84 2.36 1.34; Si 2.45 -0.95 -1.43; Si 2.02 2.20 -1.12; Si -0.22 1.20 -3.01; N 1.27 -1.26 -2.75; N -2.69 1.79 -0.74; Si 0.92 -3.20 -0.15; Si -1.34 -0.51 3.09; H 1.40 -1.26 2.87; N 2.41 -2.42 -0.51; N 1.45 1.69 -2.71"}, "cell 2": {"from_its_crystal_eV": 1.9, "charge_correction_in_that_eV": 0.25, "film's_bonds_changed": "none", "neighbours_Å": "H 1.51, N 2.05, N 2.12, N 2.26, N 2.37", "guest's_Bader_charge_e": 0.71, "cell's_moment_μB": 2.0, "guest's_Hirshfeld_moment_μB": 1.8, "highest_filled_level": {"over_the_film's_valence_edge_eV": 0.47, "share_on_the_guest": 0.83}, "lowest_empty_level": {"over_the_film's_valence_edge_eV": 2.76, "share_on_the_guest": 0.66}, "atoms_within_3.6_Å_of_the_guest_xyz": "H -0.09 -0.66 1.35; N 1.61 0.99 -0.79; N -2.03 0.20 -0.58; N -0.48 1.94 1.04; Si 1.55 -0.84 1.53; N 0.32 -1.87 -1.42; Si 1.03 2.32 0.33; H -2.41 0.91 0.04; H -1.17 2.42 0.46; Si 1.06 1.09 -2.54; Si -2.77 -1.32 -0.02; Si 1.96 -2.22 -0.92; N 1.83 -2.41 0.78; Si -2.01 0.71 -2.29; N -1.65 -2.65 0.25; N -0.58 1.66 -2.69; N 3.01 0.23 1.29; Si 3.31 0.35 -0.48; Si 0.00 -1.41 -3.08; N -1.60 -0.77 -3.02; Si -0.79 -3.27 -1.11; Si -1.17 2.08 2.64"}, "cell 3": {"from_its_crystal_eV": 1.72, "charge_correction_in_that_eV": 0.23, "film's_bonds_changed": "none", "neighbours_Å": "H 1.56, H 1.68, N 2.12, N 2.19, N 2.20", "guest's_Bader_charge_e": 0.67, "cell's_moment_μB": 2.0, "guest's_Hirshfeld_moment_μB": 1.76, "highest_filled_level": {"over_the_film's_valence_edge_eV": 0.76, "share_on_the_guest": 0.52}, "lowest_empty_level": {"over_the_film's_valence_edge_eV": 3.17, "share_on_the_guest": 0.7}, "atoms_within_3.6_Å_of_the_guest_xyz": "H -0.53 0.26 1.44; H 0.39 -1.59 -0.36; N -0.22 0.64 -2.01; N -2.10 -0.57 -0.21; N 1.83 1.20 0.26; Si -1.10 -1.82 -0.88; Si 0.30 -0.65 2.36; H 1.60 1.70 1.13; H 0.61 0.42 -2.54; H -2.51 -0.82 0.68; N -1.77 2.21 -0.61; Si 2.89 -0.11 0.78; Si -0.60 2.29 -1.89; N 2.05 -0.77 2.18; Si -2.88 0.85 -0.85; N 3.03 -0.82 -0.82; H 0.79 -3.03 0.88; N -1.18 -1.66 -2.58; N -1.38 2.19 2.17; Si -1.52 -0.07 -3.07; Si 2.18 2.52 -0.89"}, "cell 4": {"from_its_crystal_eV": 0.84, "charge_correction_in_that_eV": 0.24, "film's_bonds_changed": {"broken": {"Si–N": 3, "Si–H": 1}, "made": {"Si–N": 2, "Si–H": 1}}, "neighbours_Å": "N 1.93, N 2.13, N 2.18, N 2.38, Si 2.54", "guest's_Bader_charge_e": 0.86, "cell's_moment_μB": 2.0, "guest's_Hirshfeld_moment_μB": 2.04, "highest_filled_level": {"over_the_film's_valence_edge_eV": -0.25, "share_on_the_guest": 0.66}, "lowest_empty_level": {"over_the_film's_valence_edge_eV": 1.63, "share_on_the_guest": 0.71}, "atoms_within_3.6_Å_of_the_guest_xyz": "N 1.04 1.62 0.02; N 0.37 -1.89 0.91; N 0.15 0.56 2.10; N -1.97 -1.11 0.74; H -0.90 0.95 -2.08; Si 1.57 -0.77 -1.85; Si 0.45 -1.07 2.45; Si 1.55 1.52 1.64; H 1.24 -2.36 0.70; H -2.70 -0.99 0.04; Si -1.16 -2.61 0.52; N 2.97 0.07 -1.41; Si 1.04 3.17 -0.51; N 1.68 -2.54 -1.63; N -1.35 -3.01 -1.18; Si -1.15 1.30 3.07; Si 3.53 -0.19 0.16; N 3.04 -1.77 0.74"}}}, "+2": {"mean_from_its_crystal_eV": {"r²SCAN": 3.01, "r²SCAN+rVV10": 2.87, "PBEsol": 3.44}, "mean_from_the_free_atom_eV": {"r²SCAN": -1.61, "r²SCAN+rVV10": -2.03, "PBEsol": -2.38, "HSE06": -1.41, "DD-PBE0": -1.43}, "r²SCAN_lowest_sites": {"cell 1": {"from_its_crystal_eV": 3.37, "charge_correction_in_that_eV": 0.99, "film's_bonds_changed": "none", "neighbours_Å": "N 2.03, N 2.04, N 2.05, N 2.09", "guest's_Bader_charge_e": 1.15, "cell's_moment_μB": 3.0, "guest's_Hirshfeld_moment_μB": 2.52, "lowest_empty_level": {"over_the_film's_valence_edge_eV": 0.8, "share_on_the_guest": 0.79}, "atoms_within_3.6_Å_of_the_guest_xyz": "N -1.92 -0.28 -0.61; N 1.25 -1.14 1.15; N -0.23 1.80 0.96; N 1.02 1.31 -1.27; H 1.84 1.33 -0.64; H 0.60 -1.92 1.28; N 1.59 -1.39 -1.66; Si 0.11 2.69 -0.56; Si -1.72 1.23 1.85; N -1.82 -0.60 2.18; Si 2.42 -1.61 -0.08; Si -2.48 1.42 -0.80; Si 1.67 0.17 -2.47; Si 1.22 2.08 1.96; Si -2.77 -1.22 0.75; H -1.07 -2.83 -0.83; Si -2.01 -1.21 -2.12; N -1.00 -2.53 -1.79; N -1.44 2.68 -1.26; Si 1.48 -0.62 2.89; N 0.74 0.90 3.13; N 2.76 1.76 0.95; N -3.08 1.64 0.82"}, "cell 2": {"from_its_crystal_eV": 3.45, "charge_correction_in_that_eV": 0.99, "film's_bonds_changed": "none", "neighbours_Å": "H 1.62, N 2.02, N 2.11, N 2.13, N 2.42", "guest's_Bader_charge_e": 1.12, "cell's_moment_μB": 3.0, "guest's_Hirshfeld_moment_μB": 2.47, "lowest_empty_level": {"over_the_film's_valence_edge_eV": 0.64, "share_on_the_guest": 0.75}, "atoms_within_3.6_Å_of_the_guest_xyz": "H 0.51 -0.08 1.53; N -1.94 0.42 -0.39; N 0.50 -1.64 -1.22; N 1.71 1.14 -0.58; N -0.32 2.08 1.21; H -2.29 1.15 0.23; Si 1.87 -0.67 1.85; N -1.44 -2.34 0.45; Si 1.19 2.52 0.52; H -1.00 2.58 0.63; Si -2.67 -1.11 0.18; Si 1.20 1.30 -2.35; Si -1.89 0.93 -2.12; Si 2.16 -2.02 -0.72; N 1.99 -2.17 0.99; Si 0.16 -1.20 -2.90; N -0.44 1.87 -2.50; N -1.44 -0.57 -2.79; Si -0.63 -3.06 -0.91; Si 3.47 0.55 -0.30; N 3.17 0.45 1.49"}, "cell 3": {"from_its_crystal_eV": 2.83, "charge_correction_in_that_eV": 0.95, "film's_bonds_changed": "none", "neighbours_Å": "H 1.52, H 1.83, N 1.98, N 1.99, N 2.03", "guest's_Bader_charge_e": 0.91, "cell's_moment_μB": 1.0, "guest's_Hirshfeld_moment_μB": 0.94, "lowest_empty_level": {"over_the_film's_valence_edge_eV": 0.99, "share_on_the_guest": 0.55}, "atoms_within_3.6_Å_of_the_guest_xyz": "H -0.36 0.11 1.47; H 0.44 -1.74 -0.33; N -1.84 -0.70 -0.15; N -0.15 0.45 -1.94; N 1.77 0.96 0.25; Si -0.98 -2.06 -0.88; H 1.59 1.49 1.12; H 0.69 0.20 -2.45; H -2.25 -0.98 0.73; Si 0.38 -0.84 2.45; N -1.69 2.01 -0.57; Si -0.54 2.12 -1.87; Si -2.80 0.66 -0.82; Si 2.94 -0.31 0.78; N 2.09 -0.97 2.18; N -1.32 1.98 2.19; N 3.06 -1.02 -0.80; N -1.05 -1.86 -2.56; Si 2.22 2.32 -0.89; Si -1.45 -0.28 -3.04; Si -1.41 3.02 0.86; H 0.85 -3.26 0.87; N 0.81 3.10 -1.59"}, "cell 4": {"from_its_crystal_eV": 2.41, "charge_correction_in_that_eV": 0.9, "film's_bonds_changed": {"broken": {"Si–N": 3, "Si–H": 1}, "made": {"Si–N": 2, "Si–H": 1}}, "neighbours_Å": "N 1.95, N 2.12, N 2.12, N 2.25", "guest's_Bader_charge_e": 1.15, "cell's_moment_μB": 3.0, "guest's_Hirshfeld_moment_μB": 2.55, "lowest_empty_level": {"over_the_film's_valence_edge_eV": 0.76, "share_on_the_guest": 0.8}, "atoms_within_3.6_Å_of_the_guest_xyz": "N 1.40 1.35 -0.12; N -1.59 -1.28 0.55; N 0.52 0.39 2.02; N 0.77 -1.98 0.71; H -0.41 0.65 -2.14; H -2.38 -1.24 -0.11; Si 0.84 -1.26 2.29; Si 1.95 1.28 1.48; Si -0.72 -2.79 0.34; H 1.69 -2.33 0.46; Si -0.75 1.12 3.01; Si 1.45 2.91 -0.66; Si -0.33 2.02 -2.80; Si -2.54 -1.13 2.10; N -2.35 0.53 2.54; N 0.01 3.17 -1.57; Si 2.38 -1.18 -2.41"}}}, "+3": {"mean_from_its_crystal_eV": {"r²SCAN": 5.8, "r²SCAN+rVV10": 5.59, "PBEsol": 5.8}, "mean_from_the_free_atom_eV": {"r²SCAN": 1.18, "r²SCAN+rVV10": 0.7, "PBEsol": -0.02, "HSE06": 1.43, "DD-PBE0": 1.46}, "r²SCAN_lowest_sites": {"cell 1": {"from_its_crystal_eV": 6.41, "charge_correction_in_that_eV": 1.93, "film's_bonds_changed": "none", "neighbours_Å": "N 2.04, N 2.04, N 2.05, N 2.08", "guest's_Bader_charge_e": 1.16, "cell's_moment_μB": 2.0, "guest's_Hirshfeld_moment_μB": 2.51, "atoms_within_3.6_Å_of_the_guest_xyz": "N -1.92 -0.28 -0.61; N 1.25 -1.15 1.15; N -0.23 1.80 0.95; N 1.01 1.30 -1.27; H 1.84 1.32 -0.64; H 0.59 -1.93 1.27; N 1.60 -1.40 -1.67; Si 0.11 2.68 -0.57; Si -1.72 1.23 1.85; N -1.82 -0.59 2.18; Si 2.41 -1.61 -0.09; Si -2.48 1.42 -0.80; Si 1.67 0.16 -2.48; Si 1.21 2.08 1.96; Si -2.76 -1.22 0.75; H -1.06 -2.82 -0.82; Si -2.01 -1.21 -2.12; N -1.00 -2.53 -1.79; N -1.44 2.68 -1.26; Si 1.47 -0.62 2.89; N 0.74 0.90 3.13; N 2.76 1.76 0.95; N -3.08 1.64 0.82"}, "cell 2": {"from_its_crystal_eV": 6.25, "charge_correction_in_that_eV": 2.18, "film's_bonds_changed": {"broken": {"Si–H": 1}, "made": {"N–H": 1}}, "neighbours_Å": "N 2.00, N 2.16, N 2.20, Si 2.51, N 2.54", "guest's_Bader_charge_e": 0.77, "cell's_moment_μB": 2.0, "guest's_Hirshfeld_moment_μB": 2.01, "lowest_empty_level": {"over_the_film's_valence_edge_eV": 0.23, "share_on_the_guest": 0.6}, "atoms_within_3.6_Å_of_the_guest_xyz": "N 0.35 1.97 0.11; N -0.77 -1.29 1.54; N -1.40 0.55 -1.60; H 0.70 -0.90 -1.97; H -0.37 2.25 -0.57; Si 2.41 -0.51 0.49; N -0.87 -2.21 -0.90; H -1.98 1.25 -1.12; Si -2.16 -1.00 -1.17; Si 0.27 -0.50 2.80; N 1.89 -0.79 2.10; Si -0.59 -2.83 0.69; Si -0.39 2.51 1.63; N 0.02 1.27 2.82; N -3.03 -0.64 0.30; Si 1.80 2.52 -0.74; N 2.34 1.21 -1.86; N 1.08 -1.62 -2.58; N 2.52 -2.02 -0.35; H -1.84 2.40 1.33; Si -2.59 -1.20 1.88"}, "cell 3": {"from_its_crystal_eV": 5.13, "charge_correction_in_that_eV": 1.93, "film's_bonds_changed": {"broken": {"Si–H": 1}, "made": {"Si–N": 1, "N–H": 1}}, "neighbours_Å": "H 1.56, N 2.17, N 2.19, N 2.28, N 2.30", "guest's_Bader_charge_e": 0.74, "cell's_moment_μB": 2.0, "guest's_Hirshfeld_moment_μB": 1.83, "highest_filled_level": {"over_the_film's_valence_edge_eV": -0.49, "share_on_the_guest": 0.89}, "lowest_empty_level": {"over_the_film's_valence_edge_eV": 1.86, "share_on_the_guest": 0.72}, "atoms_within_3.6_Å_of_the_guest_xyz": "H 0.48 -1.47 0.24; N -0.73 1.43 1.46; N -1.96 -0.83 -0.53; N -0.03 0.24 -2.27; Si 0.60 -1.11 1.92; N 2.14 0.85 -0.09; H 1.95 1.38 0.77; H -2.38 -0.89 0.38; H -1.62 1.01 1.74; N -1.57 1.97 -1.05; H 0.81 -0.03 -2.77; H 2.20 -1.41 -1.39; Si -0.32 1.91 -2.30; Si -2.68 0.61 -1.27; Si -1.10 2.79 0.44; N 2.36 -1.16 1.82; Si 3.18 -0.41 0.51; Si -1.83 -2.44 -1.24; N 0.34 -0.03 3.32; Si 0.21 1.67 2.93; Si 2.48 2.14 -1.29; N -0.33 -2.47 2.57"}, "cell 4": {"from_its_crystal_eV": 5.42, "charge_correction_in_that_eV": 2.05, "film's_bonds_changed": {"broken": {"Si–N": 3, "Si–H": 1}, "made": {"Si–N": 2, "Si–H": 1}}, "neighbours_Å": "N 1.86, H 1.93, N 1.97, N 2.07, N 2.29", "guest's_Bader_charge_e": 1.21, "cell's_moment_μB": 2.0, "guest's_Hirshfeld_moment_μB": 1.81, "lowest_empty_level": {"over_the_film's_valence_edge_eV": -0.91, "share_on_the_guest": 0.38}, "atoms_within_3.6_Å_of_the_guest_xyz": "N 1.41 1.20 -0.12; H -0.30 0.41 -1.86; N 0.47 0.29 1.89; N -1.54 -1.29 0.49; N 0.77 -2.06 0.64; H -2.32 -1.20 -0.17; Si 1.99 1.16 1.49; Si 0.83 -1.38 2.23; H 1.70 -2.39 0.38; Si -0.73 -2.87 0.27; Si 1.44 2.79 -0.68; Si -0.79 1.05 2.96; Si -0.33 1.77 -2.70; N -0.03 2.99 -1.54; Si -2.51 -1.21 2.08; N -2.37 0.45 2.52"}}}}, "doubts": ["Some of these results are doubtful; see the notes after them."], "notes_on_the_results": {"doubts": ["At charge −1, the cells' sites rank quite differently in PBEsol, HSE06 and DD-PBE0 than in r²SCAN, so the mean there is probably too high, and its levels unsure.", "At charge 0 in cell 2, the film ends 0.31 eV lower in r²SCAN once the guest is taken out again, and that gain isn't counted.", "At charge 0, the cells' sites rank quite differently in PBEsol than in r²SCAN, so the mean there is probably too high, and its levels unsure.", "At charge +1 in cell 2, the film ends 0.15 eV lower in r²SCAN once the guest is taken out again, and that gain isn't counted.", "At charge +2 in cell 2, the film ends 0.15 eV lower in r²SCAN once the guest is taken out again, and that gain isn't counted.", "At charge +2 in cell 4, the guest binds to or undoes a flaw of the cell's own (N with 2 bonds), which may hold some of the charge, and may be rarer in a real film.", "At charge +2, the cells' sites rank quite differently in PBEsol and DD-PBE0 than in r²SCAN, so the mean there is probably too high, and its levels unsure.", "At charge +3 in cell 1, in r²SCAN, r²SCAN+rVV10, PBEsol, HSE06 and DD-PBE0, a hole lies in the film, or in a new bond between its anions.", "At charge +3 in cell 4, the program questions the state or energy in r²SCAN, r²SCAN+rVV10, PBEsol, HSE06 and DD-PBE0 (changed_orbitals).", "At charge +3 in cell 4, the guest binds to or undoes a flaw of the cell's own (N with 2 bonds), which may hold some of the charge, and may be rarer in a real film.", "At charge +3 in cell 4, the charge may only just stay at the guest, as it didn't in the search's first look, which can have been at another site.", "At charge +3, the cells' sites rank quite differently in PBEsol than in r²SCAN, so the mean there is probably too high, and its levels unsure."]}, "run_times": ["the guest's starting places, by geometry alone, 4 runs: 10 to 12 s each on 4 vCPUs (AMD EPYC).", "relaxations with a learned potential, and not DFT, 40 runs (133 atoms): 5 to 28 s each on one shared H100.", "relaxations at each charge, in r²SCAN at the searches' cutoff, in our DFT code, 4 runs (133 atoms): 258 to 339 s each on one H200.", "relaxations at each charge, in r²SCAN at the searches' cutoff, in our DFT code, 17 runs (133 atoms): 155 to 2,903 s each on 4 vCPUs (AMD EPYC, AMD EPYC 9755).", "relaxations of the film with the guest taken out, in r²SCAN at the searches' cutoff, in our DFT code, 13 runs (132 atoms): 129 to 890 s each on 4 vCPUs (AMD EPYC, AMD EPYC 9755).", "single points in r²SCAN, with the search for lower states, in our DFT code, 13 runs (132 atoms): 36 to 334 s each on 8 vCPUs (AMD EPYC, AMD EPYC 9755).", "single points in r²SCAN, then r²SCAN+rVV10, then PBEsol, with the search for lower states, in our DFT code, 24 runs (132 to 133 atoms): 40 to 461 s each on 8 vCPUs (AMD EPYC, AMD EPYC 9755, Intel Xeon).", "single points in HSE06, then DD-PBE0, with the search for lower states, in our DFT code, 15 runs (132 to 133 atoms): 13 to 43 s each on one H200.", "single points in HSE06, then DD-PBE0, with the search for lower states, in our DFT code, 9 runs (133 atoms): 32 to 53 s each on one H100.", "the free atom in r²SCAN, in our DFT code (1 atoms): 367 s on 8 vCPUs (AMD EPYC).", "the free atom in r²SCAN+rVV10, in our DFT code (1 atoms): 169 s on 8 vCPUs (AMD EPYC).", "the free atom in PBEsol, in our DFT code (1 atoms): 37 s on 8 vCPUs (AMD EPYC).", "the free atom in HSE06, in our DFT code (1 atoms): 197 s on 8 vCPUs (AMD EPYC).", "the free atom in DD-PBE0, in our DFT code (1 atoms): 305 s on 8 vCPUs (Intel Xeon).", "the guest's own crystal, relaxed in r²SCAN, in our DFT code (2 atoms): 24 s on 8 vCPUs (AMD EPYC).", "the guest's own crystal, relaxed in r²SCAN+rVV10, in our DFT code (2 atoms): 17 s on 8 vCPUs (AMD EPYC).", "the guest's own crystal, relaxed in PBEsol, in our DFT code (2 atoms): 10 s on 8 vCPUs (AMD EPYC)."]}